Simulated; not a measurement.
{"formula": "Rb2SnBr4", "space_group": "Cmmm", "property": "spin–orbit splittings at the band edges", "method": {"name": "r²SCAN with spin–orbit coupling", "program": "dft", "known_error": "In our tests on 11 semiconductors with no atom heavier than tellurium, r²SCAN's split-off energies were typically 5% under the measured ones (in Carrier and Wei, arXiv:cond-mat/0403409), while its gaps are usually too narrow, and its spin splittings have had only one test against measurement (Sakano et al., arXiv:1205.3005)."}, "notes": ["The bands, and so the gap, were made self-consistent with spin–orbit coupling, with no atom moved.", "The crystal has an inversion, which with time reversal keeps every level twofold, so no band's spins are split.", "Coordinates of k are in the reciprocal axes of the conventional cell.", "The remaining notes are on the crystal's structure and ground state.", "The gap of a halide in r²SCAN+rVV10 is typically 25 to 35% too narrow, by our tests."], "values": {"r²SCAN_gap_without_the_coupling_eV": 2.92, "r²SCAN_gap_with_the_coupling_eV": 2.85, "valence_top_at": "near k = (0, 0, 0.37)", "conduction_bottom_at": "zone-boundary point k = (0.5, 0.5, 0)", "valence_spin_splitting_meV": 0, "valence_spin_splitting_coefficient_α_eV_Å": 0, "conduction_spin_splitting_meV": 0, "conduction_spin_splitting_coefficient_α_eV_Å": 0}, "structure": {"cell": {"a": 10.026, "b": 13.468, "c": 4.494}, "sites": [["Rb", "4e", 0.25, 0.25, 0], ["Sn", "2c", 0.5, 0, 0.5], ["Br", "4g", 0.2979, 0, 0], ["Br", "4j", 0, 0.279, 0.5]], "relaxed_in": "r²SCAN+rVV10", "starting_structure": "a calculated one from the Alexandria database"}, "ground_state": {"method": "r²SCAN+rVV10", "program": "dft", "energy_above_hull_meV_per_atom": 63, "magnetic_order": "none"}, "notes_on_the_results": {"notes": ["Without the coupling, neither edge is a threefold level that lies clear of the other bands, so no split-off energy is given."]}, "run_times": {"this_property": ["r²SCAN single point, 2 runs (7 atoms): 8 s (32 k-points) and 17 s (144 k-points) on 4 vCPUs (Intel Xeon).", "r²SCAN single point with band energies, 3 runs (7 atoms, 32 k-points): from 11 s (bands at 7 k-points) to 23 s (bands at 59 k-points) on 4 vCPUs (Intel Xeon), summing to 56 s.", "r²SCAN+SOC single point with band energies (7 atoms, 32 k-points, with a search for the band edges over many further k-points): 9 s on 16 vCPUs (Intel Xeon).", "Together these used 7.8 vCPU-minutes."]}}